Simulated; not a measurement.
{"material": "amorphous SiO₂/largely crystalline HfO₂ with an oxide layer of 75% B and 25% La", "family": "dipole layers between amorphous silica and largely crystalline hafnia", "design": {"dopant": "B", "codopant": "La", "share": 25}, "added_cations_1e14_per_cm2": {"B": 5.44, "La": 1.81}, "method": "Learned potentials made this structure. NEP89 quenched the two films, and PET-MAD relaxed them, and then, with every mass set to 25 u, melted the middle of the stack at 5000 K, held it at 3200 K for 4.5 ps, cooled it to 1400 K in 9 ps and then to 100 K, and relaxed it. r²SCAN at 500 eV (PAW, Γ point, dipole correction) then relaxed it for up to 12 steps, towards 0.12 eV/Å. Atoms tagged 0 stayed where the potentials put them, and those tagged 2 moved as one body. The undoped stacks' and crystalline oxides' values were calculated beforehand in the DFT code, with the same PAW files. A threshold shift is the vacuum step of a blank, which is the same stack with a layer of HfO₂, less this stack's.", "check_against_measurements": "This method missed its check: for six elements, differences between mean shifts were 0.32 V off, where 0.25 was allowed and predicting no change gives 0.44. That supports a large change's direction, and not its size. The other quantities are unchecked.", "limits": "There is no silicon channel, gate metal or fixed charge, and the layer was put at the interface by hand. The potentials have no explicit long-range electrostatics. PET-MAD's energies favour large dipoles more than r²SCAN's do, so it probably exaggerates differences between layers. The slab's free faces can set its gap. The melt's height is fixed by an assumed volume for each oxide, which the added thickness mostly repeats.", "note": "This is one small glass. Its step scatters from glass to glass by 0.6 to 1.2 V, depending on the layer, so only the mean of many is a prediction. A state's shares are as the DFT code divides it among the atoms, and another division would give other shares.", "zero_of_the_shifts": "The blank only adds HfO₂ to HfO₂, which should shift nothing, yet its vacuum step lies 0.26 ± 0.05 V from that of the stack with no layer, for an unknown cause. So the zero of these shifts is unsure by about that much, and those from the blank were mostly more negative than the measured ones.", "threshold_shift_of_all_cells_V": {"mean": -0.348, "standard_error": 0.078, "cells": 126, "mean_from_the_stack_with_no_layer": -0.085}, "r2SCAN": {"vacuum_step_hafnia_less_silica_eV": -1.821, "slab_gap_eV": 4.246, "highest_filled_state_shares": {"O": 0.96, "Si": 0.02, "Hf": 0.01, "B": 0.0, "La": 0.01}, "lowest_empty_state_shares": {"O": 0.4, "Si": 0.0, "Hf": 0.6, "B": 0.0, "La": 0.0}, "threshold_shift_V": 0.47, "largest_force_left_eV_per_angstrom": 0.087, "dopants": {"B": {"effective_coordination_number": 2.96, "oxygen_bond_angstrom": 1.376, "share_of_its_oxygens_on_Si": 0.06, "share_of_its_oxygens_on_Hf": 0.82}, "La": {"effective_coordination_number": 3.65, "oxygen_bond_angstrom": 2.354, "share_of_its_oxygens_on_Si": 0.33, "share_of_its_oxygens_on_Hf": 0.56}}, "Si_O_Si_bridges": 45, "oxygens_on_one_Si": 6, "O_O_bonds": 0}, "structure_from_the_learned_potentials": {"cell_angstrom": [10.5, 10.5, 29.0], "elements": "O O O O Si O O Si O Si O Si O O O O O Si Si O O Si Si Si O Si O O O Si O O O Si Si O O O Si O Si O O Si O Si O O Si O O O O O Si O O O O O O Si O Si Si O O O Si O O Si O O Hf O O O O O Hf O Hf Hf O O O Hf Hf O Hf Hf O O Hf Hf O O O O O O O O O Hf O O Hf Hf O O O O O O O Hf O O O Hf Hf Hf O Hf Hf O O O Hf O O O Hf O O O Hf O Hf O Hf O O O O O B B B B La O O B O B O La O O O O", "tags": "11101010110011101010101001111111010100000111000000000001100111001111000111221212221211212222211111112212122121221211212111211122221221122111212211111111111111111111", "positions_angstrom": [[9.883, 7.842, 14.416], [7.569, 7.332, 10.229], [9.903, 2.694, 12.037], [5.884, 2.443, 5.672], [0.786, 2.11, 11.453], [0.564, 1.267, 5.587], [7.439, 2.731, 12.653], [8.22, 1.629, 8.472], [9.284, 6.1, 9.238], [2.752, 7.152, 11.162], [4.979, 0.571, 7.438], [3.121, 4.092, 7.855], [4.389, 0.944, 12.362], [0.753, 9.525, 9.992], [2.096, 8.436, 12.016], [8.508, 2.124, 5.433], [9.943, 9.152, 12.211], [9.2, 8.319, 6.05], [1.7, 8.571, 9.096], [8.0, 7.351, 5.444], [5.538, 0.931, 10.018], [5.835, 0.018, 8.691], [4.532, 0.521, 13.952], [1.862, 1.843, 8.95], [3.276, 1.653, 5.804], [4.387, 8.084, 9.099], [8.295, 2.082, 10.036], [3.164, 4.672, 9.405], [9.412, 6.583, 12.043], [9.185, 7.915, 12.976], [8.158, 4.568, 11.036], [1.764, 7.125, 9.864], [7.012, 6.582, 7.72], [8.629, 6.077, 10.722], [3.934, 6.487, 6.342], [3.208, 9.196, 9.153], [9.583, 1.3, 7.669], [5.411, 6.386, 5.648], [4.66, 1.943, 6.622], [0.157, 7.94, 5.4], [6.974, 6.236, 6.119], [1.166, 0.626, 12.092], [3.095, 1.583, 9.961], [8.407, 2.99, 11.396], [1.915, 0.639, 7.858], [9.534, 1.0, 6.066], [1.792, 3.168, 7.987], [2.84, 7.321, 5.483], [8.152, 7.243, 8.681], [7.395, 0.229, 8.284], [2.162, 9.77, 5.597], [4.149, 7.168, 7.784], [7.429, 4.682, 5.801], [3.195, 5.057, 6.567], [1.643, 8.293, 5.98], [4.466, 3.317, 11.227], [4.275, 7.379, 10.559], [9.048, 9.944, 5.798], [7.467, 2.858, 7.714], [5.916, 5.978, 14.608], [2.887, 5.656, 11.814], [4.415, 1.685, 10.932], [4.41, 3.12, 7.711], [1.981, 0.748, 6.212], [3.114, 4.238, 10.998], [0.554, 1.889, 9.868], [5.743, 8.929, 8.904], [1.903, 3.294, 11.614], [7.337, 3.072, 6.106], [9.196, 7.953, 7.652], [1.437, 8.235, 7.577], [0.891, 9.552, 11.631], [0.011, 0.059, 15.794], [7.67, 7.605, 16.177], [2.198, 0.581, 23.172], [0.446, 6.98, 23.596], [3.771, 5.966, 19.69], [2.202, 9.828, 21.588], [3.955, 0.758, 19.853], [5.699, 9.835, 21.584], [9.197, 0.582, 23.17], [5.699, 7.308, 21.785], [9.064, 10.284, 19.541], [5.698, 0.585, 23.168], [0.518, 0.761, 19.887], [9.449, 1.792, 18.603], [5.698, 2.058, 21.778], [7.306, 2.284, 18.141], [7.45, 8.422, 22.068], [7.449, 4.54, 23.541], [5.698, 5.834, 23.173], [0.45, 3.168, 22.07], [3.95, 4.539, 23.544], [0.524, 3.162, 19.863], [5.556, 4.745, 19.506], [2.114, 4.822, 19.297], [2.359, 0.908, 17.856], [7.405, 9.98, 15.284], [4.114, 4.866, 15.746], [0.078, 4.364, 17.601], [0.449, 4.538, 23.541], [9.199, 7.303, 21.775], [7.36, 0.888, 19.71], [7.452, 6.982, 23.595], [8.358, 6.379, 19.148], [7.449, 3.172, 22.067], [2.199, 7.3, 21.782], [9.689, 3.554, 15.456], [3.947, 8.42, 22.072], [7.371, 7.72, 18.138], [7.449, 9.79, 23.543], [0.447, 9.787, 23.538], [8.527, 9.521, 17.832], [2.199, 2.051, 21.78], [5.608, 3.476, 17.95], [3.954, 8.728, 19.907], [3.946, 6.98, 23.6], [5.684, 10.124, 19.497], [9.2, 2.054, 21.78], [7.434, 3.662, 19.855], [3.861, 3.423, 19.864], [9.361, 4.789, 19.289], [3.948, 3.171, 22.07], [9.427, 8.966, 15.993], [2.725, 5.83, 17.467], [2.289, 10.115, 19.464], [2.198, 5.831, 23.173], [5.698, 4.586, 21.586], [3.948, 1.731, 23.596], [3.95, 9.789, 23.545], [3.99, 2.073, 18.282], [7.448, 1.732, 23.593], [9.196, 9.831, 21.585], [5.623, 0.989, 17.906], [4.042, 7.409, 18.189], [9.2, 4.58, 21.584], [0.448, 1.729, 23.599], [8.314, 4.032, 17.376], [6.323, 8.157, 14.705], [0.344, 8.79, 19.586], [9.198, 5.834, 23.167], [10.485, 7.856, 17.335], [0.45, 8.417, 22.067], [2.201, 4.58, 21.589], [5.584, 8.806, 17.976], [4.606, 7.239, 16.065], [2.149, 8.46, 18.163], [7.582, 8.088, 13.196], [6.942, 0.751, 15.372], [0.053, 1.952, 19.397], [9.587, 3.981, 16.733], [4.857, 6.028, 15.467], [7.367, 3.637, 14.64], [4.921, 9.452, 14.103], [3.245, 1.066, 14.753], [0.762, 8.238, 18.338], [0.562, 5.828, 19.739], [3.209, 4.761, 16.765], [5.888, 1.295, 14.624], [1.32, 1.744, 15.719], [7.407, 8.821, 19.976], [2.805, 3.534, 17.276], [5.838, 6.307, 18.331], [7.564, 1.725, 16.151]]}, "structure_after_r2SCAN": {"cell_angstrom": [10.5, 10.5, 29.0], "elements": "O O O O Si O O Si O Si O Si O O O O O Si Si O O Si Si Si O Si O O O Si O O O Si Si O O O Si O Si O O Si O Si O O Si O O O O O Si O O O O O O Si O Si Si O O O Si O O Si O O Hf O O O O O Hf O Hf Hf O O O Hf Hf O Hf Hf O O Hf Hf O O O O O O O O O Hf O O Hf Hf O O O O O O O Hf O O O Hf Hf Hf O Hf Hf O O O Hf O O O Hf O O O Hf O Hf O Hf O O O O O B B B B La O O B O B O La O O O O", "tags": "11101010110011101010101001111111010100000111000000000001100111001111000111221212221211212222211111112212122121221211212111211122221221122111212211111111111111111111", "positions_angstrom": [[9.953, 7.62, 14.271], [7.643, 7.327, 10.236], [9.9, 2.695, 12.028], [5.884, 2.443, 5.672], [0.783, 2.12, 11.443], [0.564, 1.267, 5.587], [7.396, 2.654, 12.565], [8.22, 1.629, 8.472], [9.244, 6.01, 9.133], [2.761, 7.16, 11.161], [4.979, 0.571, 7.438], [3.121, 4.092, 7.855], [4.351, 0.894, 12.289], [0.785, 9.555, 9.99], [2.123, 8.456, 12.013], [8.508, 2.124, 5.433], [9.975, 9.138, 12.198], [9.2, 8.319, 6.05], [1.716, 8.588, 9.088], [8.0, 7.351, 5.444], [5.554, 0.96, 9.996], [5.835, 0.018, 8.691], [4.556, 0.394, 13.835], [1.862, 1.843, 8.95], [3.276, 1.653, 5.804], [4.398, 8.081, 9.095], [8.317, 2.075, 10.023], [3.17, 4.677, 9.404], [9.614, 6.543, 11.856], [9.276, 7.801, 12.838], [8.169, 4.559, 11.056], [1.774, 7.145, 9.865], [7.012, 6.582, 7.72], [8.688, 6.026, 10.645], [3.934, 6.487, 6.342], [3.226, 9.201, 9.142], [9.583, 1.3, 7.669], [5.411, 6.386, 5.648], [4.66, 1.943, 6.622], [0.157, 7.94, 5.4], [6.974, 6.236, 6.119], [1.166, 0.645, 12.116], [3.096, 1.593, 9.949], [8.411, 2.972, 11.372], [1.915, 0.639, 7.858], [9.534, 1.0, 6.066], [1.792, 3.168, 7.987], [2.84, 7.321, 5.483], [8.152, 7.243, 8.681], [7.395, 0.229, 8.284], [2.162, 9.77, 5.597], [4.149, 7.168, 7.784], [7.429, 4.682, 5.801], [3.195, 5.057, 6.567], [1.643, 8.293, 5.98], [4.458, 3.318, 11.233], [4.283, 7.386, 10.559], [9.048, 9.944, 5.798], [7.467, 2.858, 7.714], [5.897, 5.822, 14.318], [2.898, 5.665, 11.811], [4.419, 1.695, 10.901], [4.41, 3.12, 7.711], [1.981, 0.748, 6.212], [3.115, 4.248, 10.993], [0.556, 1.878, 9.869], [5.753, 8.93, 8.916], [1.894, 3.309, 11.608], [7.337, 3.072, 6.106], [9.196, 7.953, 7.652], [1.437, 8.235, 7.577], [0.919, 9.564, 11.626], [0.01, -0.151, 15.575], [7.637, 7.414, 15.936], [2.129, 0.424, 22.885], [0.376, 6.823, 23.309], [3.679, 5.798, 19.363], [2.132, 9.671, 21.3], [3.898, 0.604, 19.55], [5.63, 9.678, 21.297], [9.128, 0.425, 22.883], [5.629, 7.151, 21.498], [9.006, 10.131, 19.275], [5.629, 0.428, 22.881], [0.464, 0.6, 19.62], [9.384, 1.64, 18.355], [5.629, 1.901, 21.491], [7.264, 2.126, 17.903], [7.38, 8.265, 21.781], [7.38, 4.383, 23.254], [5.628, 5.678, 22.886], [0.38, 3.01, 21.783], [3.88, 4.382, 23.257], [0.46, 2.997, 19.602], [5.468, 4.589, 19.213], [2.008, 4.656, 18.959], [2.276, 0.771, 17.601], [7.439, 9.816, 15.057], [4.081, 4.713, 15.41], [0.106, 4.219, 17.404], [0.379, 4.38, 23.254], [9.13, 7.146, 21.488], [7.3, 0.727, 19.454], [7.382, 6.825, 23.308], [8.259, 6.208, 18.927], [7.38, 3.015, 21.78], [2.129, 7.144, 21.494], [9.731, 3.404, 15.258], [3.878, 8.263, 21.784], [7.302, 7.555, 17.885], [7.379, 9.633, 23.256], [0.378, 9.63, 23.251], [8.481, 9.344, 17.586], [2.129, 1.894, 21.493], [5.572, 3.33, 17.652], [3.906, 8.57, 19.616], [3.877, 6.823, 23.313], [5.618, 9.964, 19.207], [9.13, 1.897, 21.493], [7.36, 3.504, 19.589], [3.784, 3.262, 19.549], [9.292, 4.651, 19.06], [3.878, 3.014, 21.782], [9.406, 8.782, 15.777], [2.674, 5.661, 17.128], [2.228, 9.964, 19.183], [2.128, 5.674, 22.886], [5.628, 4.429, 21.299], [3.878, 1.574, 23.309], [3.88, 9.632, 23.258], [3.937, 1.909, 17.962], [7.378, 1.575, 23.306], [9.126, 9.674, 21.298], [5.589, 0.837, 17.629], [3.973, 7.247, 17.876], [9.13, 4.423, 21.296], [0.379, 1.572, 23.312], [8.334, 3.885, 17.147], [6.326, 8.009, 14.466], [0.283, 8.619, 19.355], [9.129, 5.676, 22.88], [10.404, 7.643, 17.137], [0.38, 8.26, 21.78], [2.131, 4.422, 21.301], [5.528, 8.651, 17.679], [4.58, 7.076, 15.774], [2.074, 8.286, 17.913], [7.666, 7.907, 13.032], [6.986, 0.592, 15.173], [-0.005, 1.789, 19.135], [9.626, 3.833, 16.526], [4.822, 5.876, 15.157], [7.332, 3.574, 14.531], [4.933, 9.321, 13.897], [3.302, 0.904, 14.702], [0.693, 8.048, 18.119], [0.504, 5.684, 19.501], [3.17, 4.6, 16.426], [5.916, 1.147, 14.476], [1.269, 1.57, 15.433], [7.333, 8.662, 19.7], [2.78, 3.364, 16.922], [5.767, 6.154, 18.057], [7.62, 1.55, 15.955]]}, "run_times": ["melt and quench of 2 cells with the learned potential PET-MAD, 64 runs (164 atoms): 2,804 to 8,060 s each on 4 vCPUs (AMD EPYC, Intel Xeon).", "r²SCAN relaxation, 128 runs (164 atoms): 140 to 1,223 s each on 16 vCPUs (AMD EPYC, Intel Xeon).", "HSE06 single point, 4 runs (164 atoms): 433 to 554 s each on 16 vCPUs (AMD EPYC)."]}